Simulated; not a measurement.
{"formula": "BiMoO4Cl", "space_group": "C2/m", "property": "orbital make-up of the electronic states", "method": {"name": "r²SCAN, with Löwdin's projections of the states", "program": "our DFT code", "known_error": "In our tests on 61 crystals, our DFT code and VASP agreed within 0.05 eV on a centre and 1 point on a share nine times in ten, but another choice of orbitals often changes a share by 10 to 60% of itself, and typically moves a centre by 0.1 eV, or by 0.3 for an early metal's d and 0.7 for a metal's p."}, "notes": ["Our DFT code projects the states on free atoms' orbitals, made orthogonal by Löwdin's method, and our own script averages over energy, so counts and shares are approximate.", "A shell's centre is the mean energy of the middle 80% of its filled states, over all its element's atoms, and its marks are the means around their 10% and 90% points. Its count includes its share of the bonds, so a formally empty shell has one too.", "What a shell has below the lowest energy that is counted, as in the 2s bands of N, O and F, is left out, so its count can be short.", "Energies are from the valence-band top, and states are counted down to −12 eV, or −17 for Bi 6s. A shell may have gaps between its marks, so its centre is a mean and needn't be a level. Weight in a distant band can pull a mark far out, and the centre too.", "The shares of the highest filled and the lowest empty state are means over any states that are degenerate with them. Those within 0.3 eV can differ, since a flatter band nearby can outweigh that state.", "The rest of the states lies in shells that aren't named, such as most elements' outer s, or in no orbital, as between the atoms. Most metals' empty p shells aren't projected on, so their neighbours' counts and shares take in part of that weight.", "These states are calculated without spin–orbit coupling, which would split Bi 6p.", "The remaining notes are on the crystal's structure and ground state.", "With spin–orbit coupling a gap in r²SCAN is usually too narrow, so it needn't be nearer the real one than the gap without."], "values": {"filled_shells": {"Bi 6s": {"electrons_per_atom": 1.8, "centre_eV": -7.78, "lower_mark_eV": -9.5, "upper_mark_eV": -0.6}, "Bi 6p": {"electrons_per_atom": 1.2, "centre_eV": -3.62, "lower_mark_eV": -4.9, "upper_mark_eV": -1.3}, "Mo 4d": {"electrons_per_atom": 3.4, "centre_eV": -3.96, "lower_mark_eV": -4.9, "upper_mark_eV": -2.6}, "O 2p": {"electrons_per_atom": 4.8, "centre_eV": -2.33, "lower_mark_eV": -4.7, "upper_mark_eV": -0.7}, "Cl 3p": {"electrons_per_atom": 5.5, "centre_eV": -0.99, "lower_mark_eV": -2.9, "upper_mark_eV": -0.2}}, "shares_within_0.3_eV_of_the_valence_band_top_percent": {"Cl 3p": 52, "O 2p": 33, "Bi 6s": 9, "Bi 6p": 2, "Mo 4d": 2, "the rest": 2}, "shares_within_0.3_eV_of_the_conduction_band_bottom_percent": {"Mo 4d": 50, "O 2p": 25, "Bi 6p": 16, "Cl 3p": 2, "the rest": 7}, "shares_of_the_highest_filled_state_percent": {"Cl 3p": 51, "O 2p": 33, "Bi 6s": 11, "Bi 6p": 2, "Mo 4d": 1, "the rest": 2}, "shares_of_the_lowest_empty_state_percent": {"Mo 4d": 49, "Bi 6p": 25, "O 2p": 16, "Cl 3p": 3, "the rest": 6}}, "structure": {"cell": {"a": 10.488, "b": 7.433, "c": 7.096, "beta": 107.79}, "sites": [["Bi", "4i", 0.2163, 0, 0.1395], ["Mo", "4i", 0.3632, 0, 0.7303], ["O", "4i", 0.3026, 0, 0.469], ["O", "4i", 0.4624, 0, 0.1952], ["O", "8j", 0.1988, 0.3104, 0.1722], ["Cl", "4i", 0.0049, 0, 0.7581]], "relaxed_in": "r²SCAN", "starting_structure": "a calculated one from the Alexandria database"}, "ground_state": {"method": "r²SCAN", "program": "our DFT code", "energy_above_hull_meV_per_atom": 8, "magnetic_order": "none"}, "notes_on_the_results": {"notes": ["The remaining notes are on the crystal's structure and ground state.", "Without spin–orbit coupling, a wide gap in r²SCAN of an oxide of Bi is typically within about 10% of the measured edge of absorption."]}, "run_times": {"this_property": ["Our DFT code, r²SCAN single point with density of states (14 atoms, 100 k-points, 800-point k-mesh for the density of states): 38 s on 16 vCPUs (Intel Xeon)."]}}